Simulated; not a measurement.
{"formula": "La5AgAu4", "space_group": "P4/mmm", "property": "plasma frequency and Fermi velocity", "method": {"name": "r²SCAN", "program": "The DFT code and BoltzTraP2 26.3.1", "known_error": "In our tests on 28 metals, its plasma frequencies missed the measured ones by 13% in the median and were mostly too high, most of all in the magnets Fe and FeSn, at 1.7 and 2.6 times the measured."}, "notes": ["BoltzTraP2 interpolated the bands from 507 irreducible k-points. The sums over the Fermi surface are at 300 K, without spin–orbit coupling. The plasma frequency is Drude's, unscreened. All electrons are taken to have one mean free path λ, which isn't calculated. Correlations that make electrons heavier are left out."], "structure": {"cell": {"a": 3.775, "c": 18.975}, "sites": [["La", "1a", 0, 0, 0], ["La", "2g", 0, 0, 0.1988], ["La", "2g", 0, 0, 0.3964], ["Ag", "1d", 0.5, 0.5, 0.5], ["Au", "2h", 0.5, 0.5, 0.0997], ["Au", "2h", 0.5, 0.5, 0.3006]], "relaxed_in": "r²SCAN", "starting_structure": "a calculated one from the Alexandria database"}, "values": {"plasma_frequency_eV": 4.96, "rms_fermi_velocity_1e5_m_per_s": 5.81, "resistivity_times_mean_free_path_1e-16_ohm_m2": 12.5, "lowest_plasma_frequency_eV": 4.44, "highest_plasma_frequency_eV": 5.2, "resistivity_times_mean_free_path_along_best_axis_1e-16_ohm_m2": 11.5, "resistivity_times_mean_free_path_along_worst_axis_1e-16_ohm_m2": 15.0}, "ground_state": {"method": "r²SCAN", "program": "dft", "energy_above_hull_meV_per_atom": 51, "magnetic_order": "none"}, "notes_on_the_results": {"notes": ["The plasma frequency is 5.20 eV in the ab plane and 4.44 along c, with a root mean square of 4.96. On their own k-mesh, these sums have 0.75 states per eV and atom at the Fermi level.", "The resistivity times λ is 11.5 × 10⁻¹⁶ Ω m² in the ab plane and 15.0 along c, with a harmonic mean of 12.5."]}, "run_times": {"this_property": ["r²SCAN single point with band energies (10 atoms, 256 k-points, bands at 44 k-points): 44 s on 4 vCPUs (AMD EPYC).", "r²SCAN single point with band energies, 6 runs (10 atoms, 256 k-points): from 16 s (bands at 98 k-points) to 29 s (bands at 320 k-points) on 16 vCPUs (AMD EPYC), summing to 2.3 min.", "BoltzTraP2, band interpolation and Boltzmann transport, 4 runs (10 atoms, 10 bands): from 6 s (44 irreducible k-points) to 11 s (507 irreducible k-points) on 4 vCPUs (AMD EPYC), summing to 30 s.", "Together these used 41 vCPU-minutes."]}}